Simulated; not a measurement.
{"formula": "CH6CaCl3N3", "space_group": "Pnma", "property": "orbital make-up of the electronic states", "method": {"name": "r²SCAN+rVV10, with Löwdin's projections of the states", "program": "our DFT code", "known_error": "In our tests on 61 crystals, our DFT code and VASP agreed within 0.05 eV on a centre and 1 point on a share nine times in ten, but another choice of orbitals often changes a share by 10 to 60% of itself, and typically moves a centre by 0.1 eV, or by 0.3 for an early metal's d and 0.7 for a metal's p."}, "notes": ["Our DFT code projects the states on free atoms' orbitals, made orthogonal by Löwdin's method, and our own script averages over energy, so counts and shares are approximate.", "A shell's centre is the mean energy of the middle 80% of its filled states, over all its element's atoms, and its marks are the means around their 10% and 90% points. Its count includes its share of the bonds, so a formally empty shell has one too.", "What a shell has below the lowest energy that is counted, as in the 2s bands of N, O and F, is left out, so its count can be short.", "Energies are from the valence-band top, and states are counted down to −12 eV. A shell may have gaps between its marks, so its centre is a mean and needn't be a level. Weight in a distant band can pull a mark far out, and the centre too.", "The shares of the highest filled and the lowest empty state are means over any states that are degenerate with them. Those within 0.3 eV can differ, since a flatter band nearby can outweigh that state.", "The rest of the states lies in shells that aren't named, such as most elements' outer s, or in no orbital, as between the atoms. Most metals' empty p shells aren't projected on, so their neighbours' counts and shares take in part of that weight.", "The empty d shell of Ca is projected on for the shares, and not for the counts.", "The d shell of Ca is wide enough to take in part of the neighbours' states, so its weight in the filled states can be too high.", "The remaining notes are on the crystal's structure and ground state.", "The gap in r²SCAN+rVV10 is typically 20 to 30% too narrow, by our tests."], "caution": "The crystal's structure or ground state is in some doubt; see the notes after the results.", "values": {"filled_shells": {"C 2p": {"electrons_per_atom": 1.8, "centre_eV": -5.82, "lower_mark_eV": -8.3, "upper_mark_eV": -4.4}, "N 2p": {"electrons_per_atom": 4.2, "centre_eV": -4.6, "lower_mark_eV": -9.0, "upper_mark_eV": -0.1}, "H 1s": {"electrons_per_atom": 0.5, "centre_eV": -6.87, "lower_mark_eV": -9.8, "upper_mark_eV": -5.7}, "Cl 3p": {"electrons_per_atom": 5.7, "centre_eV": -1.1, "lower_mark_eV": -1.8, "upper_mark_eV": -0.6}}, "shares_within_0.3_eV_of_the_valence_band_top_percent": {"N 2p": 92, "Cl 3p": 7, "the rest": 1}, "shares_within_0.3_eV_of_the_conduction_band_bottom_percent": {"Ca 3d": 70, "H 1s": 3, "Cl 3p": 3, "N 2p": 1, "the rest": 23}, "shares_of_the_highest_filled_state_percent": {"N 2p": 92, "Cl 3p": 7, "the rest": 1}, "shares_of_the_lowest_empty_state_percent": {"Ca 3d": 54, "H 1s": 8, "Cl 3p": 2, "N 2p": 1, "the rest": 36}}, "structure": {"cell": {"a": 6.971, "b": 8.742, "c": 14.577}, "sites": [["Ca", "4c", 0.0143, 0.25, 0.2406], ["C", "4c", 0.1852, 0.25, 0.5901], ["N", "4c", 0.1761, 0.25, 0.6812], ["N", "8d", 0.1884, 0.1183, 0.5445], ["H", "8d", 0.1876, 0.1513, 0.7171], ["H", "8d", 0.1902, 0.0166, 0.5775], ["H", "8d", 0.1988, 0.1154, 0.4753], ["Cl", "4c", 0.2837, 0.25, 0.107], ["Cl", "8d", 0.2457, 0.543, 0.822]], "relaxed_in": "r²SCAN+rVV10", "starting_structure": "a calculated one from the Alexandria database"}, "ground_state": {"method": "r²SCAN+rVV10", "program": "our DFT code", "energy_above_hull_meV_per_atom": 27, "magnetic_order": "none"}, "notes_on_the_results": {"notes": ["The remaining notes are on the crystal's structure and ground state.", "The crystal's relaxation moved far from the starting structure."]}, "run_times": {"this_property": ["Our DFT code, r²SCAN+rVV10 single point with density of states, 2 runs (56 atoms, 36 k-points, 224-point k-mesh for the density of states): 58 to 88 s each on 16 vCPUs.", "Of these, the runs added for the analysis of the shells (methods run: r²SCAN+rVV10) used 15 vCPU-minutes.", "Of these, the runs added for the analysis of the band edges (methods run: r²SCAN+rVV10) used 23 vCPU-minutes.", "A calculation may also rest on runs that weren't added for it."]}}